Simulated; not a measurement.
{"formula": "InTiPSe5", "space_group": "C2/m", "property": "orbital make-up of the electronic states", "method": {"name": "r²SCAN+rVV10, with Löwdin's projections of the states", "program": "our DFT code", "known_error": "In our tests on 61 crystals, our DFT code and VASP agreed within 0.05 eV on a centre and 1 point on a share nine times in ten, but another choice of orbitals often changes a share by 10 to 60% of itself, and typically moves a centre by 0.1 eV, or by 0.3 for an early metal's d and 0.7 for a metal's p."}, "notes": ["Our DFT code projects the states on free atoms' orbitals, made orthogonal by Löwdin's method, and our own script averages over energy, so counts and shares are approximate.", "A shell's centre is the mean energy of the middle 80% of its filled states, over all its element's atoms, and its marks are the means around their 10% and 90% points. Its count includes its share of the bonds, so a formally empty shell has one too.", "Energies are from the valence-band top, and states are counted down to −17 eV. A shell may have gaps between its marks, so its centre is a mean and needn't be a level. Weight in a distant band can pull a mark far out, and the centre too.", "The shares of the highest filled and the lowest empty state are means over any states that are degenerate with them. Those within 0.3 eV can differ, since a flatter band nearby can outweigh that state.", "The rest of the states lies in shells that aren't named, such as most elements' outer s, or in no orbital, as between the atoms. Most metals' empty p shells aren't projected on, so their neighbours' counts and shares take in part of that weight.", "These states are calculated without spin–orbit coupling, which would split In 5p and Se 4p."], "caution": "The crystal's structure or ground state is in some doubt; see the notes after the results.", "structure": {"cell": {"a": 18.548, "b": 7.235, "c": 6.534, "beta": 100.62}, "sites": [["In", "4i", 0.2023, 0, 0.2139], ["Ti", "4g", 0, 0.228, 0], ["P", "4i", 0.3615, 0, 0.7632], ["Se", "4i", 0.0681, 0, 0.8356], ["Se", "4i", 0.2446, 0, 0.7063], ["Se", "4i", 0.4128, 0, 0.1032], ["Se", "8j", 0.0859, 0.2556, 0.3557]], "relaxed_in": "r²SCAN+rVV10", "starting_structure": "a calculated one from the Open Quantum Materials Database"}, "values": {"filled_shells": {"In 5s": {"electrons_per_atom": 1.9, "centre_eV": -2.99, "lower_mark_eV": -5.4, "upper_mark_eV": -0.5}, "In 5p": {"electrons_per_atom": 1.0, "centre_eV": null, "lower_mark_eV": null, "upper_mark_eV": -1.2}, "Ti 3d": {"electrons_per_atom": 2.6, "centre_eV": -2.79, "lower_mark_eV": -7.2, "upper_mark_eV": -1.1}, "P 3p": {"electrons_per_atom": 2.9, "centre_eV": null, "lower_mark_eV": null, "upper_mark_eV": -4.0}, "Se 4p": {"electrons_per_atom": 4.4, "centre_eV": -2.97, "lower_mark_eV": -5.9, "upper_mark_eV": -1.2}}, "shares_within_0.3_eV_of_the_valence_band_top_percent": {"Se 4p": 48, "In 5s": 34, "Ti 3d": 11, "In 5p": 3, "P 3p": 1, "the rest": 3}, "shares_within_0.3_eV_of_the_conduction_band_bottom_percent": {"Ti 3d": 82, "Se 4p": 13, "In 5p": 1, "the rest": 4}, "shares_of_the_highest_filled_state_percent": {"Se 4p": 49, "In 5s": 35, "Ti 3d": 10, "In 5p": 3, "P 3p": 1, "the rest": 2}, "shares_of_the_lowest_empty_state_percent": {"Ti 3d": 84, "Se 4p": 9, "In 5p": 1, "the rest": 5}}, "ground_state": {"method": "r²SCAN+rVV10", "program": "our DFT code", "energy_above_hull_meV_per_atom": 135, "magnetic_order": "none"}, "notes_on_the_results": {"notes": ["Part of In 5p lies far down, among the s bands, which pull its lower mark down to −13.9 eV, and can pull its centre too, which comes out at −4.16 eV, so neither is given as a value.", "Part of P 3p lies far down, among the s bands, which pull its lower mark down to −13.6 eV, and can pull its centre too, which comes out at −7.25 eV, so neither is given as a value.", "The remaining notes are on the crystal's structure and ground state.", "The crystal's strongest bonds, judged by their lengths, formed layers before its relaxation, and now form a three-dimensional network.", "In r²SCAN+rVV10, a gap as narrow as this crystal's is often half the real one, or less."]}, "run_times": {"this_property": ["Our DFT code, r²SCAN+rVV10 single point with density of states (16 atoms, 5×5×5 k-mesh, 9×9×9 k-mesh for the density of states): 77 s on 16 vCPUs (AMD EPYC)."]}}